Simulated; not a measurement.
{"formula": "TiW3Fe8", "space_group": "P3m1", "property": "electric field gradients and quadrupole couplings", "method": {"name": "r²SCAN", "program": "dft", "known_error": "In our tests on 74 crystals, none a known magnet or with a U, 83 quadrupole couplings lay typically 10% from the measured ones, but small ones can be far off, and in four salts with nearly degenerate d orbitals Fe's Mössbauer splittings were mostly 1.6 to 3 times too large."}, "notes": ["The gradients are for atoms at rest. Vzz is the tensor's principal value of largest size. A coupling is the size of eQVzz/h, for the isotope's tabulated quadrupole moment Q (Stone, IAEA, INDC(NDS)-0833, 2021). A site's number counts its element's sites in the structure's order.", "Spin–orbit coupling is left out, which can move the gradients at and beside W. In our tests it moved some heavy elements' by next to nothing, and Bi's in Bi₂Se₃ by over half.", "We haven't compared a gradient at W1, W2 and W3 with measurement, so the known error doesn't cover it.", "The gradients are those of the magnetic state, whose order, uneven filling of the orbitals or slight distortion can give a site a gradient or an asymmetry that the structure's symmetry forbids. Where it makes a site's atoms differ, the largest is given. An NQR line leaves out the hyperfine field of that order, which would split it.", "The remaining notes are on the crystal's structure and ground state.", "r²SCAN puts the magnetic metals Cr, Fe and Co too low in energy beside many of their compounds, so one that has been made can seem unstable, most of all where that element is among its competing phases.", "r²SCAN can give a metal moments that are too large, or that the real one lacks, and can choose the wrong order."], "values": {"sites": {"Ti": {"Vzz_1e21_V_per_m2": 0.21, "asymmetry": 0.0, "Vzz_axis": "along c (towards a neighbouring W)", "isotope": "49Ti", "quadrupole_coupling_size_MHz": 1.27, "highest_NQR_line_MHz": 0.271}, "W1": {"Vzz_1e21_V_per_m2": 4.32, "asymmetry": 0.0}, "W2": {"Vzz_1e21_V_per_m2": -2.31, "asymmetry": 0.0}, "W3": {"Vzz_1e21_V_per_m2": -8.02, "asymmetry": 0.0}, "Fe1": {"Vzz_1e21_V_per_m2": -4.52, "asymmetry": 0.0}, "Fe2": {"Vzz_1e21_V_per_m2": -6.1, "asymmetry": 0.0}, "Fe3": {"Vzz_1e21_V_per_m2": -4.17, "asymmetry": 0.51}, "Fe4": {"Vzz_1e21_V_per_m2": -3.61, "asymmetry": 0.14}}}, "structure": {"cell": {"a": 4.795, "c": 7.812}, "sites": [["Ti", "1a", 0, 0, 0], ["W", "1a", 0, 0, 0.3854], ["W", "1b", "1/3", "2/3", 0.4985], ["W", "1b", "1/3", "2/3", 0.8729], ["Fe", "1c", "2/3", "1/3", 0.4378], ["Fe", "1c", "2/3", "1/3", 0.9375], ["Fe", "3d", 0.4971, 0.5029, 0.1878], ["Fe", "3d", 0.8362, 0.1638, 0.6891]], "relaxed_in": "r²SCAN", "starting_structure": "a calculated one from the Alexandria database"}, "ground_state": {"method": "r²SCAN", "program": "dft", "energy_above_hull_meV_per_atom": 132, "magnetic_order": "ferromagnetic"}, "notes_on_the_results": {"notes": ["At W1, W2, W3, Fe1, Fe2, Fe3 and Fe4, a coarser mesh of k-points may change the gradient by up to a quarter, or by 0.04 × 10²¹ V/m² where it is small."]}, "run_times": {"this_property": ["r²SCAN single point with electric field gradients, 2 runs (12 atoms, spin-polarised): 77 s (756 k-points) and 2.1 min (1,352 k-points) on 16 vCPUs (AMD EPYC)."]}}